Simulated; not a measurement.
{"formula": "Sn", "space_group": "Fd-3m", "property": "the electronic and static permittivities, Born charges and optical vibrations at Γ", "method": {"name": "the dielectric response, starting from the crystal as relaxed in r²SCAN0", "program": "our DFT code", "as_run": ["Our DFT code calculated the response to a field and the vibrations at Γ by perturbation theory in r²SCAN0, for the relaxed crystal."], "in_general": "Perturbation theory gives the electronic permittivity and, except in most magnets, the Born charges. Where it can't take the ground state's functional, another stands in. Harmonic vibrations give the ions' part. Against measurements, r²SCAN's electronic permittivity was typically 5% off (HSE06's 2%), at worst 31% high or 66% low, and the top frequency 3%. Across 120 crystals, r²SCAN's static permittivity was typically 4% off below 20, and 21% above. Our DFT code gives the electrons' response and force constants. A repeat uses VASP. Our own scripts take slopes where runs give only forces or Berry phases, impose symmetry and sum rules, find the modes, and apply Gonze and Lee's formulas."}, "notes": ["Our DFT code calculated the response to a field and the vibrations at Γ by perturbation theory in r²SCAN0, for the relaxed crystal.", "The Born charges are zero by symmetry."], "caution": "Some of these results are doubtful; see the notes after them.", "structure": {"origin_choice": 2, "cell": {"a": 6.504}, "sites": [["Sn", "8a", 0.125, 0.125, 0.125]], "relaxed_in": "r²SCAN0", "starting_structure": "a measured one from the Crystallography Open Database"}, "values": {"electronic_permittivity": null, "static_permittivity": null, "refractive_index": null, "birefringence": null, "lowest_optical_vibration_at_Γ_in_cm⁻¹": null, "highest_vibration_at_Γ_without_the_longitudinal_shift_in_cm⁻¹": null, "highest_vibration_at_Γ_with_the_longitudinal_shift_in_cm⁻¹": null}, "notes_on_the_results": {"notes": ["This tool's values are printed only as calculated, and are too unsure to count as results. The response to a field didn't converge with the k-points of our usual mesh, nor with those of a finer one.", "Electronic permittivity ε∞, with the ions held: 18.46. Well below the gap and above the vibrations, the mean gives a refractive index of 4.296.", "No vibration is polar, so the static permittivity is the same.", "Optical vibrations at Γ in cm⁻¹: 204 (×3)."], "on_the_method": {"caveats": ["This tool's values are printed only as calculated, and are too unsure to count as results."]}}, "run_times": {"this_calculation": ["Our DFT code, r²SCAN0 DFPT Γ-point phonons with their ground state (2 atoms, 8×8×8 k-mesh): 46 s on 32 vCPUs (AMD EPYC).", "Our DFT code, r²SCAN0 single point (2 atoms, 5×5×5 k-mesh): 6 s on 16 vCPUs (Intel Xeon).", "Our DFT code, r²SCAN0 DFPT permittivity and Born charges with their ground state (2 atoms, 5×5×5 k-mesh): 61 s on 16 vCPUs (Intel Xeon).", "Our DFT code, r²SCAN0 DFPT permittivity and Born charges with their ground state (2 atoms, 432 k-points): 94 s on 32 vCPUs (Intel Xeon).", "Together these used 93 vCPU-minutes."]}}